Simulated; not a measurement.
{"formula": "LiBa2GeH", "space_group": "P2_1/m", "property": "orbital make-up of the electronic states", "method": {"name": "r²SCAN+rVV10, with Löwdin's projections of the states", "program": "our DFT code", "known_error": "In our tests on 61 crystals, our DFT code and VASP agreed within 0.05 eV on a centre and 1 point on a share nine times in ten, but another choice of orbitals often changes a share by 10 to 60% of itself, and typically moves a centre by 0.1 eV, or by 0.3 for an early metal's d and 0.7 for a metal's p."}, "notes": ["Our DFT code projects the states on free atoms' orbitals, made orthogonal by Löwdin's method, and our own script averages over energy, so counts and shares are approximate.", "A shell's centre is the mean energy of the middle 80% of its filled states, over all its element's atoms, and its marks are the means around their 10% and 90% points. Its count includes its share of the bonds, so a formally empty shell has one too.", "Energies are from the valence-band top, and states are counted down to −12 eV, or −17 for Ba 5p, Ge 4s and Ge 4p. A shell may have gaps between its marks, so its centre is a mean and needn't be a level. Weight in a distant band can pull a mark far out, and the centre too.", "The shares of the highest filled and the lowest empty state are means over any states that are degenerate with them. Those within 0.3 eV can differ, since a flatter band nearby can outweigh that state.", "The rest of the states lies in shells that aren't named, such as most elements' outer s, or in no orbital, as between the atoms. Most metals' empty p shells aren't projected on, so their neighbours' counts and shares take in part of that weight.", "The empty d shell of Ba is projected on for the shares, and not for the counts.", "The d shell of Ba is wide enough to take in part of the neighbours' states, so its weight in the filled states can be too high.", "These states are calculated without spin–orbit coupling, which would split Ba 5p."], "caution": "The crystal's structure or ground state is in some doubt; see the notes after the results.", "values": {"filled_shells": {"Ba 5p": {"electrons_per_atom": 6.0, "centre_eV": -13.97, "lower_mark_eV": -14.4, "upper_mark_eV": -13.7}, "Ge 4s": {"electrons_per_atom": 1.7, "centre_eV": -7.05, "lower_mark_eV": -7.3, "upper_mark_eV": -6.7}, "Ge 4p": {"electrons_per_atom": 4.4, "centre_eV": -0.85, "lower_mark_eV": -1.8, "upper_mark_eV": -0.3}, "H 1s": {"electrons_per_atom": 1.6, "centre_eV": -3.91, "lower_mark_eV": -4.2, "upper_mark_eV": -3.0}}, "shares_within_0.3_eV_of_the_valence_band_top_percent": {"Ge 4p": 62, "Ba 5d": 29, "H 1s": 1, "the rest": 7}, "shares_within_0.3_eV_of_the_conduction_band_bottom_percent": {"Ba 5d": 88, "Ge 4p": 4, "H 1s": 1, "Ge 4s": 1, "the rest": 6}, "shares_of_the_highest_filled_state_percent": {"Ge 4p": 68, "Ba 5d": 28, "the rest": 4}, "shares_of_the_lowest_empty_state_percent": {"Ba 5d": 91, "Ge 4p": 3, "H 1s": 1, "the rest": 5}}, "structure": {"cell": {"a": 7.224, "b": 4.776, "c": 7.978, "beta": 110.84}, "sites": [["Li", "2e", 0.0686, 0.25, 0.1741], ["Ba", "2e", 0.6531, 0.25, 0.8715], ["Ba", "2e", 0.759, 0.25, 0.4375], ["Ge", "2e", 0.1386, 0.25, 0.8269], ["H", "2e", 0.3472, 0.25, 0.3668]], "relaxed_in": "r²SCAN+rVV10", "starting_structure": "a calculated one from the Alexandria database"}, "ground_state": {"method": "r²SCAN+rVV10", "program": "our DFT code", "energy_above_hull_meV_per_atom": 49, "magnetic_order": "none"}, "notes_on_the_results": {"notes": ["The highest energy at which Ba 5p holds most of the states is −13.58 eV, and the next band begins 6.05 eV above that.", "The remaining notes are on the crystal's structure and ground state.", "The crystal's relaxation moved far from the starting structure.", "In r²SCAN+rVV10, a gap as narrow as this crystal's is often half the real one, or less."]}, "run_times": {"this_property": ["Our DFT code, r²SCAN+rVV10 single point with density of states, 2 runs (10 atoms, 120 k-points, 768-point k-mesh for the density of states): 40 to 75 s each on 16 vCPUs (Intel Xeon).", "Of these, the runs added for the analysis of the shells (methods run: r²SCAN+rVV10) used 20 vCPU-minutes.", "Of these, the runs added for the analysis of the band edges (methods run: r²SCAN+rVV10) used 11 vCPU-minutes.", "A calculation may also rest on runs that weren't added for it."]}}